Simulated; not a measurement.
{"formula": "NpSe3", "space_group": "P2_1/m", "property": "Bader charges", "method": {"name": "r²SCAN+rVV10, with Bader's analysis of the density", "program": "our DFT code", "known_error": "In our tests on over 100 crystals, our DFT code's and VASP's mean charges of an element differed by 0.01 e in the median, and by about 0.3 e at most, in perchlorates, where our DFT code's match a calculation with all the electrons."}, "notes": ["Sites are numbered by element in the order of the structure's list, and are given only where an element's atoms differ by 0.05 e or more.", "A Bader charge is not an oxidation state: in a salt it's usually smaller, and in an alloy it also counts how the atoms share the space.", "Our own script averages the atoms' charges, and gives any maximum of the density on a bond between two like atoms of a non-metal or metalloid to those atoms.", "Electrons between the atoms, as in an electride, count as an atom's unless the density has a maximum there.", "The values leave out spin–orbit coupling.", "The remaining notes are on the crystal's structure and ground state.", "A partly filled 5f shell has several states in r²SCAN, and a calculation can end in one that is up to 0.1 eV per atom above the lowest, with another gap and another ranking of the magnetic orders.", "The ground state's moments on neptunium are the spins alone, without the orbital moments that spin–orbit coupling brings. The real moments on neptunium, and their order, may be quite different, or they may vanish.", "r²SCAN puts the filled 5f levels of neptunium too high and the empty ones too low, which can close a gap.", "r²SCAN+rVV10 can give a metal moments that are too large, or that the real one lacks, and can choose the wrong order."], "caution": "The crystal's structure or ground state is in some doubt; see the notes after the results.", "structure": {"cell": {"a": 5.638, "b": 4.106, "c": 9.44, "beta": 97.5}, "sites": [["Np", "2e", 0.2172, 0.25, 0.3465], ["Se", "2e", 0.0367, 0.25, 0.8285], ["Se", "2e", 0.6248, 0.25, 0.8401], ["Se", "2e", 0.7352, 0.25, 0.4367]], "relaxed_in": "r²SCAN+rVV10", "starting_structure": "a calculated one from the Materials Project"}, "values": {"mean_charges_e": {"Np": 1.87, "Se": -0.62}, "charges_of_unlike_sites_e": {"Se1": -0.43, "Se2": -0.43, "Se3": -1.0}, "mean_basin_volumes_Å3": {"Np": 19.5, "Se": 29.6}}, "ground_state": {"method": "r²SCAN+rVV10", "program": "our DFT code", "energy_above_hull_meV_per_atom": 14, "magnetic_order": "antiferromagnetic", "kind_of_order_is_decided_in_this_method": false}, "notes_on_the_results": {"notes": ["The remaining notes are on the crystal's structure and ground state.", "The magnetic order is undecided, since the lowest states are too close to rank with confidence.", "The ground state's bands, in r²SCAN+rVV10, touch or overlap only slightly, and that functional can close a real gap.", "Spin–orbit coupling takes the ground state's density of states at the Fermi level from 0.10 to 0.00 per eV per atom."]}, "run_times": {"this_property": ["Our DFT code, r²SCAN+rVV10 single point with Bader charges (16 atoms, 224 k-points, spin-polarised): 1.8 min on 16 vCPUs (AMD EPYC)."]}}